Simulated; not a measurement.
{"formula": "BaAl2Sb2", "space_group": "R-3m", "property": "Bader charges", "method": {"name": "r²SCAN+rVV10, with Bader's analysis of the density", "program": "our DFT code", "known_error": "In our tests on over 100 crystals, our DFT code's and VASP's mean charges of an element differed by 0.01 e in the median, and by about 0.3 e at most, in perchlorates, where our DFT code's match a calculation with all the electrons."}, "notes": ["A Bader charge is not an oxidation state: in a salt it's usually smaller, and in an alloy it also counts how the atoms share the space.", "Our own script averages the atoms' charges, and gives any maximum of the density on a bond between two like atoms of a non-metal or metalloid to those atoms.", "Electrons between the atoms, as in an electride, count as an atom's unless the density has a maximum there.", "The values leave out spin–orbit coupling."], "caution": "Some of these results are doubtful; see the notes after them.", "values": {"mean_charges_e": {"Ba": 1.26, "Al": null, "Sb": -1.81}, "mean_basin_volumes_Å3": {"Ba": 29.1, "Al": 13.4, "Sb": 48.0}, "electrons_outside_the_atoms_per_formula_unit": null}, "structure": {"cell": {"a": 4.427, "c": 27.811}, "sites": [["Ba", "3a", 0, 0, 0], ["Al", "6c", 0, 0, 0.4543], ["Sb", "6c", 0, 0, 0.2485]], "relaxed_in": "r²SCAN+rVV10", "starting_structure": "a calculated one from the Alexandria database"}, "ground_state": {"method": "r²SCAN+rVV10", "program": "our DFT code", "energy_above_hull_meV_per_atom": 52, "magnetic_order": "none"}, "notes_on_the_results": {"notes": ["The density has maxima away from the nuclei, whose 0.61 electrons per formula unit belong to no atom.", "Some are so faint that a small change of the density could remove them. Al has +1.48 e with them and about +1.18 without, so its charge is not settled.", "The basins leave out 3% of the cell, where the density is under 0.001 electrons per bohr³ or belongs to no atom.", "The remaining notes are on the crystal's structure and ground state.", "The ground state's bands, in r²SCAN+rVV10, touch or overlap only slightly, and that functional can close a real gap."]}, "run_times": {"this_property": ["Our DFT code, r²SCAN+rVV10 single point with Bader charges (5 atoms, 722 k-points): 19 s on 4 vCPUs (AMD EPYC)."]}}